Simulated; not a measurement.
{"series": "On the (111) face of a fluorite difluoride, a metal atom takes 2 Me₂amd in exchange for the surface's halide", "what_changes": "the compound", "about": "These values are gathered from the members' own records, and the series may have further members that aren't given here. A pair of members is compared in the methods that have both. The methods disagree on it if two put it in opposite orders, each by more than any stated margin, and it's otherwise too close to tell if one is within that margin. Signs are counted likewise. A percentage is null where the mean size is within the margin. Agreement between methods doesn't show that they're right.", "quantities": [{"quantity": "the energy to take up the last ligand from its acid, in eV", "methods_and_checks": ["A model of a step in thermal atomic layer etching. Materials and reagents are varied systematically, so this pair needn't be a known or workable etch. Each value is the energy of its equation's right side less the left, so a large positive one is a very unfavourable step. What isn't in square brackets is a gas. Each gas is the one written molecule, though some would condense or form dimers, as those of Al and Ga do strongly. Plane-wave PAW DFT, with no zero-point terms. Learned potentials proposed the structures, r²SCAN+rVV10 converged them, and any other method is a single point on those. RPBE has no dispersion term, so can put a state that dispersion binds, as it does a large adsorbed molecule, far too high. This sort missed our check against the temperatures at which chlorosilanes and TiCl₄ begin to etch fluoride powders, which tests only an order. Over 17 cases, the energy of an atom's whole removal from one flat face in r²SCAN+rVV10 put 28 of 38 like pairs (74%) in the measured order, where the mark was 75% and chance gives 50%. Those cases rest on seven slabs, and no other ligand or sort of surface was tested. With two or more ligands on the atom, one search alone can miss a far lower form. "], "members": [{"member": "BaF₂", "note": "[Ba with 1 Me₂amd] + H(Me₂amd) → [Ba with 2 Me₂amd] + HF. Me₂amd is N,N'-dimethylacetamidinate.", "r²SCAN+rVV10": 1.17, "HSE06-D3(BJ)": 1.03, "rev-vdW-DF2": 1.21, "RPBE": 2.05, "ωB97M-V": 1.13}, {"member": "CaF₂", "note": "[Ca with 1 Me₂amd] + H(Me₂amd) → [Ca with 2 Me₂amd] + HF. Me₂amd is N,N'-dimethylacetamidinate. By a learned potential, the surface with 2 Me₂amd on its Ca atom and 2 F fewer is metastable by about 0.3 eV.", "r²SCAN+rVV10": 1.19, "HSE06-D3(BJ)": 1.04, "rev-vdW-DF2": 1.22, "RPBE": 2.11, "ωB97M-V": 1.16}, {"member": "CdF₂", "note": "[Cd with 1 Me₂amd] + H(Me₂amd) → [Cd with 2 Me₂amd] + HF. Me₂amd is N,N'-dimethylacetamidinate. By a learned potential, the surface with 2 Me₂amd on its Cd atom and 2 F fewer is metastable by about 0.8 eV.", "r²SCAN+rVV10": 0.14, "HSE06-D3(BJ)": 0.07, "rev-vdW-DF2": 0.16, "RPBE": 1.29, "ωB97M-V": 0.13}, {"member": "PbF₂", "note": "[Pb with 1 Me₂amd] + H(Me₂amd) → [Pb with 2 Me₂amd] + HF. With 1 Me₂amd, 1 of the surface's own F has gone to a new site, and that state's energy includes this, on which the methods can differ much. With 2 Me₂amd, 1 of the surface's own F has gone to a new site, and that state's energy includes this, on which the methods can differ much. Me₂amd is N,N'-dimethylacetamidinate. With a first anionic ligand this site rebuilds locally, which in three cases gained only 0.1 to 0.2 eV in r²SCAN+rVV10. The other methods probably differ mostly over that, and not over the exchange. The vacancy rebuilds likewise. The whole face can rebuild to a lower form. Its own record lists a doubt.", "r²SCAN+rVV10": 0.77, "HSE06-D3(BJ)": 0.57, "rev-vdW-DF2": 0.7, "RPBE": 1.52, "ωB97M-V": 0.72}, {"member": "SrF₂", "note": "[Sr with 1 Me₂amd] + H(Me₂amd) → [Sr with 2 Me₂amd] + HF. Me₂amd is N,N'-dimethylacetamidinate.", "r²SCAN+rVV10": 1.28, "HSE06-D3(BJ)": 1.11, "rev-vdW-DF2": 1.3, "RPBE": 2.12, "ωB97M-V": 1.24}], "agreement": {"margin": 0.03, "all methods but RPBE": {"on_each_member's_sign": {"agree": 5, "disagree": 0}, "on_each_pair's_order": {"agree": 9, "disagree": 0, "too_close_to_tell": 1}}, "all methods": {"on_each_member's_sign": {"agree": 5, "disagree": 0}, "on_each_pair's_order": {"agree": 8, "disagree": 0, "too_close_to_tell": 2}}, "HSE06-D3(BJ) against r²SCAN+rVV10": {"on_each_member's_sign": {"agree": 5, "disagree": 0}, "on_each_pair's_order": {"agree": 9, "disagree": 0, "too_close_to_tell": 1}, "mean_difference": -0.146, "mean_absolute_difference_as_percent_of_the_mean_size": 16.0, "mean_absolute_difference_in_changes_between_members_as_percent_of_their_mean_size": 10.7}, "rev-vdW-DF2 against r²SCAN+rVV10": {"on_each_member's_sign": {"agree": 5, "disagree": 0}, "on_each_pair's_order": {"agree": 9, "disagree": 0, "too_close_to_tell": 1}, "mean_difference": 0.008, "mean_absolute_difference_as_percent_of_the_mean_size": 4.0, "mean_absolute_difference_in_changes_between_members_as_percent_of_their_mean_size": 8.5}, "ωB97M-V against r²SCAN+rVV10": {"on_each_member's_sign": {"agree": 5, "disagree": 0}, "on_each_pair's_order": {"agree": 9, "disagree": 0, "too_close_to_tell": 1}, "mean_difference": -0.034, "mean_absolute_difference_as_percent_of_the_mean_size": 3.7, "mean_absolute_difference_in_changes_between_members_as_percent_of_their_mean_size": 3.3}, "RPBE against r²SCAN+rVV10": {"on_each_member's_sign": {"agree": 5, "disagree": 0}, "on_each_pair's_order": {"agree": 8, "disagree": 0, "too_close_to_tell": 2}, "mean_difference": 0.908, "mean_absolute_difference_as_percent_of_the_mean_size": 99.8, "mean_absolute_difference_in_changes_between_members_as_percent_of_their_mean_size": 32.6}}}, {"quantity": "the energy for the atom to leave with its ligands, in eV", "methods_and_checks": ["A model of a step in thermal atomic layer etching. Materials and reagents are varied systematically, so this pair needn't be a known or workable etch. Each value is the energy of its equation's right side less the left, so a large positive one is a very unfavourable step. What isn't in square brackets is a gas. Each gas is the one written molecule, though some would condense or form dimers, as those of Al and Ga do strongly. Plane-wave PAW DFT, with no zero-point terms. Learned potentials proposed the structures, r²SCAN+rVV10 converged them, and any other method is a single point on those. RPBE has no dispersion term, so can put a state that dispersion binds, as it does a large adsorbed molecule, far too high. This sort missed our check against the temperatures at which chlorosilanes and TiCl₄ begin to etch fluoride powders, which tests only an order. Over 17 cases, the energy of an atom's whole removal from one flat face in r²SCAN+rVV10 put 28 of 38 like pairs (74%) in the measured order, where the mark was 75% and chance gives 50%. Those cases rest on seven slabs, and no other ligand or sort of surface was tested. With two or more ligands on the atom, one search alone can miss a far lower form. "], "members": [{"member": "BaF₂", "note": "[Ba with 2 Me₂amd] → [vacancy] + Ba(Me₂amd)₂.", "r²SCAN+rVV10": 4.91, "HSE06-D3(BJ)": 4.97, "rev-vdW-DF2": 4.36, "RPBE": 1.88, "ωB97M-V": 5.09}, {"member": "CaF₂", "note": "[Ca with 2 Me₂amd] → [vacancy] + Ca(Me₂amd)₂. By a learned potential, the surface with 2 Me₂amd on its Ca atom and 2 F fewer is metastable by about 0.3 eV.", "r²SCAN+rVV10": 4.68, "HSE06-D3(BJ)": 4.77, "rev-vdW-DF2": 4.05, "RPBE": 1.54, "ωB97M-V": 4.77}, {"member": "CdF₂", "note": "[Cd with 2 Me₂amd] → [vacancy] + Cd(Me₂amd)₂. By a learned potential, the surface with 2 Me₂amd on its Cd atom and 2 F fewer is metastable by about 0.8 eV.", "r²SCAN+rVV10": 4.35, "HSE06-D3(BJ)": 3.84, "rev-vdW-DF2": 3.43, "RPBE": 0.33, "ωB97M-V": 4.26}, {"member": "PbF₂", "note": "[Pb with 2 Me₂amd] → [vacancy] + Pb(Me₂amd)₂. With 2 Me₂amd, 1 of the surface's own F has gone to a new site, and that state's energy includes this, on which the methods can differ much. With a first anionic ligand this site rebuilds locally, which in three cases gained only 0.1 to 0.2 eV in r²SCAN+rVV10. The other methods probably differ mostly over that, and not over the exchange. The vacancy rebuilds likewise. The whole face can rebuild to a lower form. Its own record lists a doubt.", "r²SCAN+rVV10": 1.86, "HSE06-D3(BJ)": 2.13, "rev-vdW-DF2": 1.9, "RPBE": -0.07, "ωB97M-V": 1.95}, {"member": "SrF₂", "note": "[Sr with 2 Me₂amd] → [vacancy] + Sr(Me₂amd)₂.", "r²SCAN+rVV10": 4.96, "HSE06-D3(BJ)": 5.06, "rev-vdW-DF2": 4.39, "RPBE": 2.02, "ωB97M-V": 5.04}], "agreement": {"margin": 0.03, "all methods but RPBE": {"on_each_member's_sign": {"agree": 5, "disagree": 0}, "on_each_pair's_order": {"agree": 9, "disagree": 1}}, "all methods": {"on_each_member's_sign": {"agree": 4, "disagree": 1}, "on_each_pair's_order": {"agree": 9, "disagree": 1}}, "HSE06-D3(BJ) against r²SCAN+rVV10": {"on_each_member's_sign": {"agree": 5, "disagree": 0}, "on_each_pair's_order": {"agree": 10, "disagree": 0}, "mean_difference": 0.002, "mean_absolute_difference_as_percent_of_the_mean_size": 5.0, "mean_absolute_difference_in_changes_between_members_as_percent_of_their_mean_size": 23.7}, "rev-vdW-DF2 against r²SCAN+rVV10": {"on_each_member's_sign": {"agree": 5, "disagree": 0}, "on_each_pair's_order": {"agree": 9, "disagree": 0, "too_close_to_tell": 1}, "mean_difference": -0.526, "mean_absolute_difference_as_percent_of_the_mean_size": 13.1, "mean_absolute_difference_in_changes_between_members_as_percent_of_their_mean_size": 29.6}, "ωB97M-V against r²SCAN+rVV10": {"on_each_member's_sign": {"agree": 5, "disagree": 0}, "on_each_pair's_order": {"agree": 9, "disagree": 1}, "mean_difference": 0.07, "mean_absolute_difference_as_percent_of_the_mean_size": 2.6, "mean_absolute_difference_in_changes_between_members_as_percent_of_their_mean_size": 8.1}, "RPBE against r²SCAN+rVV10": {"on_each_member's_sign": {"agree": 4, "disagree": 1}, "on_each_pair's_order": {"agree": 10, "disagree": 0}, "mean_difference": -3.01, "mean_absolute_difference_as_percent_of_the_mean_size": 72.5, "mean_absolute_difference_in_changes_between_members_as_percent_of_their_mean_size": 64.8}}}, {"quantity": "the energy of the whole removal from this site, in eV", "methods_and_checks": ["A model of a step in thermal atomic layer etching. Materials and reagents are varied systematically, so this pair needn't be a known or workable etch. Each value is the energy of its equation's right side less the left, so a large positive one is a very unfavourable step. What isn't in square brackets is a gas. Each gas is the one written molecule, though some would condense or form dimers, as those of Al and Ga do strongly. Plane-wave PAW DFT, with no zero-point terms. Learned potentials proposed the structures, r²SCAN+rVV10 converged them, and any other method is a single point on those. RPBE has no dispersion term, so can put a state that dispersion binds, as it does a large adsorbed molecule, far too high. This sort missed our check against the temperatures at which chlorosilanes and TiCl₄ begin to etch fluoride powders, which tests only an order. Over 17 cases, the energy of an atom's whole removal from one flat face in r²SCAN+rVV10 put 28 of 38 like pairs (74%) in the measured order, where the mark was 75% and chance gives 50%. Those cases rest on seven slabs, and no other ligand or sort of surface was tested. With two or more ligands on the atom, one search alone can miss a far lower form. "], "members": [{"member": "BaF₂", "note": "[surface] + 2 H(Me₂amd) → [vacancy] + Ba(Me₂amd)₂ + 2 HF.", "r²SCAN+rVV10": 7.39, "HSE06-D3(BJ)": 7.14, "rev-vdW-DF2": 6.94, "RPBE": 5.96, "ωB97M-V": 7.52}, {"member": "CaF₂", "note": "[surface] + 2 H(Me₂amd) → [vacancy] + Ca(Me₂amd)₂ + 2 HF.", "r²SCAN+rVV10": 7.2, "HSE06-D3(BJ)": 6.97, "rev-vdW-DF2": 6.64, "RPBE": 5.65, "ωB97M-V": 7.26}, {"member": "CdF₂", "note": "[surface] + 2 H(Me₂amd) → [vacancy] + Cd(Me₂amd)₂ + 2 HF.", "r²SCAN+rVV10": 4.64, "HSE06-D3(BJ)": 4.0, "rev-vdW-DF2": 3.75, "RPBE": 2.7, "ωB97M-V": 4.58}, {"member": "PbF₂", "note": "[surface] + 2 H(Me₂amd) → [vacancy] + Pb(Me₂amd)₂ + 2 HF. With a first anionic ligand this site rebuilds locally, which in three cases gained only 0.1 to 0.2 eV in r²SCAN+rVV10. The other methods probably differ mostly over that, and not over the exchange. The vacancy rebuilds likewise. The whole face can rebuild to a lower form. Its own record lists a doubt.", "r²SCAN+rVV10": 3.32, "HSE06-D3(BJ)": 3.58, "rev-vdW-DF2": 3.83, "RPBE": 3.91, "ωB97M-V": 3.41}, {"member": "SrF₂", "note": "[surface] + 2 H(Me₂amd) → [vacancy] + Sr(Me₂amd)₂ + 2 HF.", "r²SCAN+rVV10": 7.64, "HSE06-D3(BJ)": 7.38, "rev-vdW-DF2": 7.12, "RPBE": 6.15, "ωB97M-V": 7.67}], "agreement": {"margin": 0.03, "all methods but RPBE": {"on_each_member's_sign": {"agree": 5, "disagree": 0}, "on_each_pair's_order": {"agree": 9, "disagree": 1}}, "all methods": {"on_each_member's_sign": {"agree": 5, "disagree": 0}, "on_each_pair's_order": {"agree": 9, "disagree": 1}}, "HSE06-D3(BJ) against r²SCAN+rVV10": {"on_each_member's_sign": {"agree": 5, "disagree": 0}, "on_each_pair's_order": {"agree": 10, "disagree": 0}, "mean_difference": -0.224, "mean_absolute_difference_as_percent_of_the_mean_size": 5.4, "mean_absolute_difference_in_changes_between_members_as_percent_of_their_mean_size": 16.1}, "rev-vdW-DF2 against r²SCAN+rVV10": {"on_each_member's_sign": {"agree": 5, "disagree": 0}, "on_each_pair's_order": {"agree": 9, "disagree": 1}, "mean_difference": -0.382, "mean_absolute_difference_as_percent_of_the_mean_size": 9.7, "mean_absolute_difference_in_changes_between_members_as_percent_of_their_mean_size": 25.5}, "ωB97M-V against r²SCAN+rVV10": {"on_each_member's_sign": {"agree": 5, "disagree": 0}, "on_each_pair's_order": {"agree": 10, "disagree": 0}, "mean_difference": 0.05, "mean_absolute_difference_as_percent_of_the_mean_size": 1.2, "mean_absolute_difference_in_changes_between_members_as_percent_of_their_mean_size": 3.9}, "RPBE against r²SCAN+rVV10": {"on_each_member's_sign": {"agree": 5, "disagree": 0}, "on_each_pair's_order": {"agree": 9, "disagree": 1}, "mean_difference": -1.16, "mean_absolute_difference_as_percent_of_the_mean_size": 23.2, "mean_absolute_difference_in_changes_between_members_as_percent_of_their_mean_size": 45.5}}}, {"quantity": "the energy of the whole removal from the bulk crystal, in eV", "methods_and_checks": ["A model of a step in thermal atomic layer etching. Materials and reagents are varied systematically, so this pair needn't be a known or workable etch. Each value is the energy of its equation's right side less the left, so a large positive one is a very unfavourable step. What isn't in square brackets is a gas. Each gas is the one written molecule, though some would condense or form dimers, as those of Al and Ga do strongly. Plane-wave PAW DFT, with no zero-point terms. Learned potentials proposed the structures, r²SCAN+rVV10 converged them, and any other method is a single point on those. RPBE has no dispersion term, so can put a state that dispersion binds, as it does a large adsorbed molecule, far too high. This sort missed our check against the temperatures at which chlorosilanes and TiCl₄ begin to etch fluoride powders, which tests only an order. Over 17 cases, the energy of an atom's whole removal from one flat face in r²SCAN+rVV10 put 28 of 38 like pairs (74%) in the measured order, where the mark was 75% and chance gives 50%. Those cases rest on seven slabs, and no other ligand or sort of surface was tested. With two or more ligands on the atom, one search alone can miss a far lower form. "], "members": [{"member": "BaF₂", "note": "[Ba's share of the crystal] + 2 H(Me₂amd) → Ba(Me₂amd)₂ + 2 HF.", "r²SCAN+rVV10": 5.45, "HSE06-D3(BJ)": 5.29, "rev-vdW-DF2": 5.12, "RPBE": 4.44, "ωB97M-V": 5.47}, {"member": "CaF₂", "note": "[Ca's share of the crystal] + 2 H(Me₂amd) → Ca(Me₂amd)₂ + 2 HF.", "r²SCAN+rVV10": 5.26, "HSE06-D3(BJ)": 5.08, "rev-vdW-DF2": 4.84, "RPBE": 4.1, "ωB97M-V": 5.2}, {"member": "CdF₂", "note": "[Cd's share of the crystal] + 2 H(Me₂amd) → Cd(Me₂amd)₂ + 2 HF.", "r²SCAN+rVV10": 3.17, "HSE06-D3(BJ)": 2.73, "rev-vdW-DF2": 2.49, "RPBE": 1.79, "ωB97M-V": 3.06}, {"member": "PbF₂", "note": "[Pb's share of the crystal] + 2 H(Me₂amd) → Pb(Me₂amd)₂ + 2 HF. Its own record lists a doubt.", "r²SCAN+rVV10": 3.05, "HSE06-D3(BJ)": 2.84, "rev-vdW-DF2": 2.81, "RPBE": 2.38, "ωB97M-V": 3.04}, {"member": "SrF₂", "note": "[Sr's share of the crystal] + 2 H(Me₂amd) → Sr(Me₂amd)₂ + 2 HF.", "r²SCAN+rVV10": 5.48, "HSE06-D3(BJ)": 5.31, "rev-vdW-DF2": 5.1, "RPBE": 4.39, "ωB97M-V": 5.43}], "agreement": {"margin": 0.03, "all methods but RPBE": {"on_each_member's_sign": {"agree": 5, "disagree": 0}, "on_each_pair's_order": {"agree": 8, "disagree": 1, "too_close_to_tell": 1}}, "all methods": {"on_each_member's_sign": {"agree": 5, "disagree": 0}, "on_each_pair's_order": {"agree": 8, "disagree": 1, "too_close_to_tell": 1}}, "HSE06-D3(BJ) against r²SCAN+rVV10": {"on_each_member's_sign": {"agree": 5, "disagree": 0}, "on_each_pair's_order": {"agree": 8, "disagree": 1, "too_close_to_tell": 1}, "mean_difference": -0.232, "mean_absolute_difference_as_percent_of_the_mean_size": 5.2, "mean_absolute_difference_in_changes_between_members_as_percent_of_their_mean_size": 8.4}, "rev-vdW-DF2 against r²SCAN+rVV10": {"on_each_member's_sign": {"agree": 5, "disagree": 0}, "on_each_pair's_order": {"agree": 8, "disagree": 1, "too_close_to_tell": 1}, "mean_difference": -0.41, "mean_absolute_difference_as_percent_of_the_mean_size": 9.1, "mean_absolute_difference_in_changes_between_members_as_percent_of_their_mean_size": 13.6}, "ωB97M-V against r²SCAN+rVV10": {"on_each_member's_sign": {"agree": 5, "disagree": 0}, "on_each_pair's_order": {"agree": 8, "disagree": 0, "too_close_to_tell": 2}, "mean_difference": -0.042, "mean_absolute_difference_as_percent_of_the_mean_size": 1.1, "mean_absolute_difference_in_changes_between_members_as_percent_of_their_mean_size": 4.3}, "RPBE against r²SCAN+rVV10": {"on_each_member's_sign": {"agree": 5, "disagree": 0}, "on_each_pair's_order": {"agree": 8, "disagree": 1, "too_close_to_tell": 1}, "mean_difference": -1.06, "mean_absolute_difference_as_percent_of_the_mean_size": 23.7, "mean_absolute_difference_in_changes_between_members_as_percent_of_their_mean_size": 22.0}}}]}